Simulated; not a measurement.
{"formula": "Y4CuGa", "space_group": "C2/c", "property": "plasma frequency and Fermi velocity", "method": {"name": "r²SCAN", "program": "The DFT code and BoltzTraP2 26.3.1", "known_error": "In our tests on 28 metals, its plasma frequencies missed the measured ones by 13% in the median and were mostly too high, most of all in the magnets Fe and FeSn, at 1.7 and 2.6 times the measured."}, "notes": ["BoltzTraP2 interpolated the bands from 1433 irreducible k-points. The sums over the Fermi surface are at 300 K, without spin–orbit coupling. The plasma frequency is Drude's, unscreened. All electrons are taken to have one mean free path λ, which isn't calculated. Correlations that make electrons heavier are left out.", "These are the figures of the magnetic order that is given, and can change much with that order."], "caution": "The crystal's structure or ground state is in some doubt; see the notes after the results.", "structure": {"cell": {"a": 8.994, "b": 13.599, "c": 6.355, "beta": 124.27}, "sites": [["Y", "8f", 0.1268, 0.1868, 0.0998], ["Y", "8f", 0.2079, 0.4361, 0.2926], ["Cu", "4e", 0, 1.0009, 0.25], ["Ga", "4e", 0, 0.6286, 0.25]], "relaxed_in": "r²SCAN", "starting_structure": "a calculated one from the Alexandria database"}, "values": {"plasma_frequency_eV": 2.0, "rms_fermi_velocity_1e5_m_per_s": 2.36, "resistivity_times_mean_free_path_1e-16_ohm_m2": 31.6, "lowest_plasma_frequency_eV": 1.4, "highest_plasma_frequency_eV": 2.84, "resistivity_times_mean_free_path_along_best_axis_1e-16_ohm_m2": 16.8, "resistivity_times_mean_free_path_along_worst_axis_1e-16_ohm_m2": 58.5, "spin_polarisation_of_current_percent": 1}, "ground_state": {"method": "r²SCAN", "program": "dft", "energy_above_hull_meV_per_atom": 93, "magnetic_order": "ferromagnetic", "kind_of_order_is_decided_in_this_method": false}, "notes_on_the_results": {"notes": ["The plasma frequency is 2.84 eV at 3° from c, 1.41 at 3° from the normal to the bc plane and 1.40 along b, with a root mean square of 2.00.", "The resistivity times λ is 16.8 × 10⁻¹⁶ Ω m² at 4° from c, 54.6 at 4° from the normal to the bc plane and 58.5 along b, with a harmonic mean of 31.6.", "The mean plasma frequency is 1.42 eV for the majority spin and 1.40 eV for the minority spin, which add in squares. In these sums the two spins have 0.48 and 0.26 states per eV and atom, with root-mean-square velocities of 2.09 and 2.80 × 10⁵ m/s. With one relaxation time, the current's spin polarisation is 1%, in favour of the majority spin.", "The remaining notes are on the crystal's structure and ground state.", "DFT often gives a metal weak moments that the real one lacks, so this one's may not be real."]}, "run_times": {"this_property": ["r²SCAN single point with band energies, 9 runs (12 atoms, 288 k-points, spin-polarised): from 45 s (bands at 77 k-points) to 2.5 min (bands at 478 k-points) on 16 vCPUs, summing to 14 min.", "BoltzTraP2, band interpolation and Boltzmann transport, 4 runs (12 atoms, 19 bands): from 4 s (77 irreducible k-points) to 15 s (1,433 irreducible k-points) on 4 vCPUs (AMD EPYC), summing to 29 s.", "Together these used 3.8 vCPU-hours."]}}